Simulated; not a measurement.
{"formula": "C2H8Cl2N4NiS2", "space_group": "Cc", "property": "band gap and magnetic moments under pressure", "method": {"name": "r²SCAN+rVV10, from cells of slightly less and more volume with the shape and atoms relaxed, at 0 K", "program": "dft", "known_error": "In our tests of r²SCAN on nine mostly stiff crystals without moments, the gap's dE/d ln V was on average 1.0 eV from the measured one and its dE/dP 7 meV per GPa, though a soft crystal's error per GPa can be many times that, and those tests say nothing of a magnet's slopes."}, "notes": ["Its molecules, chains or layers are only weakly bound to one another, so the modulus, and any slope per GPa, is rough.", "The remaining notes are on the crystal's structure and ground state.", "Without a U, the gap in r²SCAN+rVV10 of a compound with moments on an open d shell can be several times too narrow.", "r²SCAN+rVV10 can choose the wrong magnetic order, or give one to a crystal that really has none."], "caution": "Some of these results are doubtful; see the notes after them.", "structure": {"cell": {"a": 8.253, "b": 10.833, "c": 10.854, "beta": 105.17}, "sites": [["Ni", "4a", -0.0019, 0.1913, 0.0076], ["C", "4a", 0.1243, 0.2547, 0.5314], ["C", "4a", 0.343, 0.0338, 0.0861], ["N", "4a", -0.0017, 0.4926, 0.6538], ["N", "4a", 0.0219, 0.1925, 0.5838], ["N", "4a", 0.0781, 0.2805, 0.4074], ["N", "4a", 0.2961, 0.0035, 0.9636], ["H", "4a", 0.045, 0.4511, 0.7396], ["H", "4a", 0.054, 0.8275, 0.1779], ["H", "4a", 0.0815, 0.4702, 0.1102], ["H", "4a", 0.1556, 0.3306, 0.3682], ["H", "4a", 0.1748, -0.0139, 0.4128], ["H", "4a", 0.3776, 0.0389, 0.4219], ["H", "4a", 0.4049, 0.3329, 0.0323], ["H", "4a", 0.4667, 0.2485, 0.8503], ["S", "4a", 0.2065, 0.1018, 0.1613], ["S", "4a", 0.313, 0.3079, 0.6269], ["Cl", "4a", 0.129, 0.6567, 0.4266], ["Cl", "4a", 0.4022, 0.4313, 0.3377]], "relaxed_in": "r²SCAN+rVV10", "starting_structure": "a measured one from the Crystallography Open Database"}, "values": {"gap_slope_with_pressure_meV_per_GPa": -55.8, "gap_slope_with_log_volume_eV": 0.82, "least_direct_gap_slope_with_log_volume_eV": 0.86, "log_moment_slope_with_log_volume": 0.02, "hydrostatic_bulk_modulus_GPa": 14.6}, "ground_state": {"method": "r²SCAN+rVV10", "program": "dft", "energy_above_hull_meV_per_atom": 126, "band_gap_eV": 1.42, "magnetic_order": "ferromagnetic", "kind_of_order_is_decided_in_this_method": false}, "notes_on_the_results": {"notes": ["With 2% less and more volume (steps of 0.02 in ln V), and the shape and atoms relaxed, in the same magnetic order, the pressure changes by +0.32 and −0.27 GPa, which is a bulk modulus of 14.6 GPa. Each 1% of volume changes a by −0.03%, b by 0.81% and c by 0.22%, and the angles too.", "The r²SCAN+rVV10 gap changes by −17 meV when squeezed and by +16 meV when stretched, so dE/d ln V is 0.82 eV and dE/dP is −55.8 meV per GPa.", "The least direct gap changes by −18 meV when squeezed and by +17 meV when stretched, so its dE/d ln V is 0.86 eV and its dE/dP is −58.8 meV per GPa.", "The integral of the spin density's size, which is 0.11 μB per atom, changes by −0.04% when squeezed and by +0.04% when stretched, so d ln m/d ln V is 0.02. The net moment doesn't change.", "A slope of under 1 eV in the volume is within the method's error, so even its sign is unsure.", "The remaining notes are on the crystal's structure and ground state.", "Its volume ends 8% smaller and its cell's b ends 8% shorter than in the measured structure from which it began. The calculation leaves out thermal and zero-point expansion.", "The magnetic order is undecided, since the lowest states are too close to rank with confidence.", "The gap depends on the order: in r²SCAN+rVV10 and on the same k-points, another state, with opposed spins and no net moment, has a gap that is 0.07 eV wider."]}, "run_times": {"this_property": ["r²SCAN+rVV10 relaxation in a fixed cell, 7 runs (38 atoms, 96 k-points, spin-polarised): from 36 s (1 step) to 4.1 min (6 steps) on 16 vCPUs, summing to 16 min.", "r²SCAN+rVV10 single point with band energies, 3 runs (38 atoms, 96 k-points, bands at 53 k-points, spin-polarised): 36 to 79 s each on 16 vCPUs, summing to 3.1 min.", "Together these used 5.1 vCPU-hours."]}}